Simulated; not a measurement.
{"series": "Ions by the loss of X from SiClBr2X, in the gas", "what_changes": "the ligand X", "about": "These values are gathered from the members' own records, and the series may have further members that aren't given here. A pair of members is compared in the methods that have both. The methods disagree on it if two put it in opposite orders, each by more than any stated margin, and it's otherwise too close to tell if one is within that margin. Signs are counted likewise. A percentage is null where the mean size is within the margin. Agreement between methods doesn't show that they're right.", "quantities": [{"quantity": "the threshold at 0 K of dissociative attachment, with the electron on what is lost, in eV", "methods_and_checks": ["A threshold is the least energy that an electron has to bring for the parts at rest, with no barrier or resonance calculated, and a negative one means that the step gives out energy. Single points in PySCF, in a triple-zeta basis with diffuse functions (quadruple zeta for CCSD(T)), on ωB97X-D3(BJ) structures, with a shared spin–orbit shift and, unless the value is vertical, zero-point energy. A member may never have been made. Each ion has the lowest form that any start reached. Other isomers weren't searched for, and may lie lower. Thresholds of attachment aren't checked against measurements."], "members": [{"member": "e⁻ + SiHClBr2 → SiClBr2 + H⁻ (X = H)", "ωB97M-V": 3.05, "PBE0-D3(BJ)": 2.99, "r²SCAN-D4": 2.89, "B2GP-PLYP-D3(BJ)": 3.17, "CCSD(T)": 3.1}, {"member": "e⁻ + SiFClBr2 → SiClBr2 + F⁻ (X = F)", "ωB97M-V": 3.16, "PBE0-D3(BJ)": 2.96, "r²SCAN-D4": 3.0, "B2GP-PLYP-D3(BJ)": 3.03, "CCSD(T)": 3.18}, {"member": "e⁻ + SiClBr2I → SiClBr2 + I⁻ (X = I)", "ωB97M-V": 0.06, "PBE0-D3(BJ)": 0.0, "r²SCAN-D4": -0.14, "B2GP-PLYP-D3(BJ)": 0.07, "CCSD(T)": 0.03}], "agreement": {"margin": 0.05, "all methods": {"on_each_member's_sign": {"agree": 2, "disagree": 1}, "on_each_pair's_order": {"agree": 2, "disagree": 1}}, "PBE0-D3(BJ) against ωB97M-V": {"on_each_member's_sign": {"agree": 2, "disagree": 0, "too_close_to_tell": 1}, "on_each_pair's_order": {"agree": 2, "disagree": 0, "too_close_to_tell": 1}, "mean_difference": -0.107, "mean_absolute_difference_as_percent_of_the_mean_size": 5.1, "mean_absolute_difference_in_changes_between_members_as_percent_of_their_mean_size": 4.5}, "r²SCAN-D4 against ωB97M-V": {"on_each_member's_sign": {"agree": 2, "disagree": 1}, "on_each_pair's_order": {"agree": 3, "disagree": 0}, "mean_difference": -0.173, "mean_absolute_difference_as_percent_of_the_mean_size": 8.3, "mean_absolute_difference_in_changes_between_members_as_percent_of_their_mean_size": 1.3}, "B2GP-PLYP-D3(BJ) against ωB97M-V": {"on_each_member's_sign": {"agree": 3, "disagree": 0}, "on_each_pair's_order": {"agree": 2, "disagree": 1}, "mean_difference": 0.0, "mean_absolute_difference_as_percent_of_the_mean_size": 4.1, "mean_absolute_difference_in_changes_between_members_as_percent_of_their_mean_size": 8.1}, "CCSD(T) against ωB97M-V": {"on_each_member's_sign": {"agree": 2, "disagree": 0, "too_close_to_tell": 1}, "on_each_pair's_order": {"agree": 3, "disagree": 0}, "mean_difference": 0.0133, "mean_absolute_difference_as_percent_of_the_mean_size": 1.6, "mean_absolute_difference_in_changes_between_members_as_percent_of_their_mean_size": 2.6}}}, {"quantity": "the threshold at 0 K of dissociative ionisation, in eV", "methods_and_checks": ["A threshold is the least energy that an electron has to bring for the parts at rest, with no barrier or resonance calculated, and a negative one means that the step gives out energy. Single points in PySCF, in a triple-zeta basis with diffuse functions (quadruple zeta for CCSD(T)), on ωB97X-D3(BJ) structures, with a shared spin–orbit shift and, unless the value is vertical, zero-point energy. A member may never have been made. Each ion has the lowest form that any start reached. Other isomers weren't searched for, and may lie lower. The check that follows covers only the members that are marked as within it. On 16 measured thresholds of dissociative ionisation (of halomethanes, three hydrides and three carbonyls), ωB97M-V is off by a mean of 0.25 eV (2.1%), which passes the limit of 3% that was set beforehand, as do its trends."], "members": [{"member": "e⁻ + SiHClBr2 → SiClBr2⁺ + H + 2 e⁻ (X = H)", "ωB97M-V": 11.41, "PBE0-D3(BJ)": 11.33, "r²SCAN-D4": 11.35, "B2GP-PLYP-D3(BJ)": 11.33, "CCSD(T)": 11.47}, {"member": "e⁻ + SiFClBr2 → SiClBr2⁺ + F + 2 e⁻ (X = F)", "ωB97M-V": 14.1, "PBE0-D3(BJ)": 13.95, "r²SCAN-D4": 14.08, "B2GP-PLYP-D3(BJ)": 14.03, "CCSD(T)": 14.18}, {"member": "e⁻ + SiClBr2I → SiClBr2⁺ + I + 2 e⁻ (X = I)", "ωB97M-V": 10.58, "PBE0-D3(BJ)": 10.73, "r²SCAN-D4": 10.66, "B2GP-PLYP-D3(BJ)": 10.64, "CCSD(T)": 10.62}], "agreement": {"margin": 0.05, "all methods": {"on_each_member's_sign": {"agree": 3, "disagree": 0}, "on_each_pair's_order": {"agree": 3, "disagree": 0}}, "PBE0-D3(BJ) against ωB97M-V": {"on_each_member's_sign": {"agree": 3, "disagree": 0}, "on_each_pair's_order": {"agree": 3, "disagree": 0}, "mean_difference": -0.0267, "mean_absolute_difference_as_percent_of_the_mean_size": 1.1, "mean_absolute_difference_in_changes_between_members_as_percent_of_their_mean_size": 8.5}, "r²SCAN-D4 against ωB97M-V": {"on_each_member's_sign": {"agree": 3, "disagree": 0}, "on_each_pair's_order": {"agree": 3, "disagree": 0}, "mean_difference": 0.0, "mean_absolute_difference_as_percent_of_the_mean_size": 0.4, "mean_absolute_difference_in_changes_between_members_as_percent_of_their_mean_size": 4.0}, "B2GP-PLYP-D3(BJ) against ωB97M-V": {"on_each_member's_sign": {"agree": 3, "disagree": 0}, "on_each_pair's_order": {"agree": 3, "disagree": 0}, "mean_difference": -0.03, "mean_absolute_difference_as_percent_of_the_mean_size": 0.6, "mean_absolute_difference_in_changes_between_members_as_percent_of_their_mean_size": 4.0}, "CCSD(T) against ωB97M-V": {"on_each_member's_sign": {"agree": 3, "disagree": 0}, "on_each_pair's_order": {"agree": 3, "disagree": 0}, "mean_difference": 0.06, "mean_absolute_difference_as_percent_of_the_mean_size": 0.5, "mean_absolute_difference_in_changes_between_members_as_percent_of_their_mean_size": 1.1}}}, {"quantity": "the threshold at 0 K of dissociative attachment, with the electron on what remains, in eV", "methods_and_checks": ["A threshold is the least energy that an electron has to bring for the parts at rest, with no barrier or resonance calculated, and a negative one means that the step gives out energy. Single points in PySCF, in a triple-zeta basis with diffuse functions (quadruple zeta for CCSD(T)), on ωB97X-D3(BJ) structures, with a shared spin–orbit shift and, unless the value is vertical, zero-point energy. A member may never have been made. Each ion has the lowest form that any start reached. Other isomers weren't searched for, and may lie lower. Thresholds of attachment aren't checked against measurements."], "members": [{"member": "e⁻ + SiHClBr2 → SiClBr2⁻ + H (X = H)", "ωB97M-V": 0.66, "PBE0-D3(BJ)": 0.64, "r²SCAN-D4": 0.73, "B2GP-PLYP-D3(BJ)": 0.7, "CCSD(T)": 0.75}, {"member": "e⁻ + SiFClBr2 → SiClBr2⁻ + F (X = F)", "ωB97M-V": 3.34, "PBE0-D3(BJ)": 3.25, "r²SCAN-D4": 3.45, "B2GP-PLYP-D3(BJ)": 3.4, "CCSD(T)": 3.46}, {"member": "e⁻ + SiClBr2I → SiClBr2⁻ + I (X = I)", "ωB97M-V": -0.17, "PBE0-D3(BJ)": 0.03, "r²SCAN-D4": 0.03, "B2GP-PLYP-D3(BJ)": 0.0, "CCSD(T)": -0.1}], "agreement": {"margin": 0.05, "all methods": {"on_each_member's_sign": {"agree": 2, "disagree": 0, "too_close_to_tell": 1}, "on_each_pair's_order": {"agree": 3, "disagree": 0}}, "PBE0-D3(BJ) against ωB97M-V": {"on_each_member's_sign": {"agree": 2, "disagree": 0, "too_close_to_tell": 1}, "on_each_pair's_order": {"agree": 3, "disagree": 0}, "mean_difference": 0.03, "mean_absolute_difference_as_percent_of_the_mean_size": 7.4, "mean_absolute_difference_in_changes_between_members_as_percent_of_their_mean_size": 8.3}, "r²SCAN-D4 against ωB97M-V": {"on_each_member's_sign": {"agree": 2, "disagree": 0, "too_close_to_tell": 1}, "on_each_pair's_order": {"agree": 3, "disagree": 0}, "mean_difference": 0.127, "mean_absolute_difference_as_percent_of_the_mean_size": 9.1, "mean_absolute_difference_in_changes_between_members_as_percent_of_their_mean_size": 3.7}, "B2GP-PLYP-D3(BJ) against ωB97M-V": {"on_each_member's_sign": {"agree": 2, "disagree": 0, "too_close_to_tell": 1}, "on_each_pair's_order": {"agree": 3, "disagree": 0}, "mean_difference": 0.09, "mean_absolute_difference_as_percent_of_the_mean_size": 6.5, "mean_absolute_difference_in_changes_between_members_as_percent_of_their_mean_size": 3.7}, "CCSD(T) against ωB97M-V": {"on_each_member's_sign": {"agree": 3, "disagree": 0}, "on_each_pair's_order": {"agree": 3, "disagree": 0}, "mean_difference": 0.0933, "mean_absolute_difference_as_percent_of_the_mean_size": 6.7, "mean_absolute_difference_in_changes_between_members_as_percent_of_their_mean_size": 1.4}}}]}